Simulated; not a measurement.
{"formula": "BaZn(SeO4)2", "space_group": "R-3", "property": "Seebeck coefficient against doping and temperature", "of": {"carriers": "holes"}, "method": {"name": "Boltzmann equation at a constant relaxation time, on r²SCAN's bands with spin–orbit coupling", "program": "The DFT code and BoltzTraP2 26.3.1", "known_error": "In our only tests with gaps over 1 eV in r²SCAN, on three oxides and TiCoSb, whose gaps reach 2.2 eV, it fell short of all 14 measured coefficients, typically by a third."}, "notes": ["BoltzTraP2 interpolated the bands from 135 k-points that symmetry leaves distinct, and misses further points near the edges by about 2 meV.", "Each mass is that of one parabolic band with as many holes and the same conductivity or Seebeck coefficient.", "The values without an axis are for grains of all orientations side by side.", "While one sign of carrier conducts, the coefficient depends on how the relaxation time changes with energy, and not on its length. The second set of values has scattering in proportion to the density of states, which in doped crystals missed measurements by more, nearly always falling short, and sometimes had the wrong sign.", "Doping only moves the Fermi level in the static crystal's bands, which is crude at 10²¹ per cm³. Phonon drag and polarons are left out, and whether the crystal can be so doped or so heated isn't calculated.", "The remaining notes are on the crystal's structure and ground state.", "The gap in r²SCAN is typically 20 to 30% too narrow, by our tests."], "caution": "Some of these results are doubtful; see the notes after them.", "values": {"net_doping_per_cm3": [1e+18, 1e+19, 1e+20, 1e+21], "seebeck_coefficient_microvolt_per_K": {"300 K": [807, 608, 410, 214], "600 K": [856, 658, 460, 261], "900 K": [882, 683, 485, 286]}, "seebeck_coefficient_with_scattering_by_density_of_states_microvolt_per_K": {"300 K": [707, 510, 316, 157], "600 K": [826, 628, 430, 238], "900 K": [868, 670, 472, 275]}, "seebeck_coefficient_by_axis_microvolt_per_K": {"a": {"300 K": [804, 606, 408, 208], "600 K": [846, 648, 449, 250], "900 K": [873, 674, 476, 277]}, "c": {"300 K": [816, 618, 421, 234], "600 K": [887, 689, 491, 293], "900 K": [904, 706, 508, 308]}}, "conductivity_over_relaxation_time_1e18_per_ohm_m_s": {"300 K": [0.0051, 0.051, 0.51, 4.8], "600 K": [0.0036, 0.036, 0.36, 3.4], "900 K": [0.0028, 0.028, 0.28, 2.7]}, "conductivity_over_relaxation_time_by_axis_1e18_per_ohm_m_s": {"a": {"300 K": [0.0061, 0.061, 0.61, 5.7], "600 K": [0.004, 0.04, 0.4, 3.8], "900 K": [0.003, 0.03, 0.3, 2.9]}, "c": {"300 K": [0.0032, 0.031, 0.31, 2.9], "600 K": [0.0027, 0.027, 0.27, 2.7], "900 K": [0.0024, 0.024, 0.24, 2.4]}}, "fermi_level_below_the_valence_band_top_eV": {"300 K": [-0.17, -0.11, -0.05, 0.01], "600 K": [-0.41, -0.29, -0.17, -0.05], "900 K": [-0.66, -0.48, -0.3, -0.12]}, "conductivity_mass_in_electron_masses": {"300 K": [5.5, 5.5, 5.5, 5.9], "600 K": [7.8, 7.8, 7.9, 8.2], "900 K": [10, 10, 10, 10]}, "seebeck_mass_in_electron_masses": {"300 K": [11, 11, 11, 11], "600 K": [8.3, 8.3, 8.3, 8.0], "900 K": [6.7, 6.7, 6.7, 6.5]}, "highest_power_factor_over_relaxation_time_1e10_W_per_m_K2_s": {"300 K": 22, "600 K": 23, "900 K": 22}, "doping_at_that_power_factor_per_cm3": {"300 K": 1e+21, "600 K": 1e+21, "900 K": 1e+21}, "seebeck_coefficient_at_that_power_factor_microvolt_per_K": {"300 K": 214, "600 K": 261, "900 K": 286}, "gap_of_these_bands_eV": 4.02}, "structure": {"cell": {"a": 5.031, "c": 22.607}, "sites": [["Ba", "3a", 0, 0, 0], ["Zn", "3b", 0, 0, 0.5], ["Se", "6c", 0, 0, 0.2415], ["O", "6c", 0, 0, 0.3146], ["O", "18f", 0.013, 0.3567, 0.8882]], "relaxed_in": "r²SCAN", "starting_structure": "a calculated one from the Alexandria database"}, "ground_state": {"method": "r²SCAN", "program": "dft", "energy_above_hull_meV_per_atom": 23, "magnetic_order": "none"}, "notes_on_the_results": {"notes": ["The holes are so heavy that they may hop rather than move in bands, which the calculation assumes.", "The bands have a gap of 4.02 eV, against a gap of 4.03 eV without spin–orbit coupling.", "Within 0.3 eV of their top, the valence bands have maxima at the zone-boundary point k = (0, 0, 1.5) (one valley), at the zone-boundary point k = (0, 0, 1.5) (one valley, 0.02 eV lower), at the zone-boundary point k = (0.5, 0, 0.5) (3 valleys, 0.03 eV lower), at a point near k = (0.55, −0.27, 0.68) (2 valleys, 0.11 eV lower) and further off at other points. Here k is in the reciprocal axes of the conventional cell. Valleys with a barrier of under 15 meV between them count as one.", "The highest power factor is sought among the dopings of 10¹⁷ to 10²¹ per cm³ that give the coefficient the carriers' own sign, and leave the Fermi level within 0.5 eV of the gap. At 300, 600 and 900 K it is still rising at one of those limits."]}, "run_times": {"this_property": ["r²SCAN+SOC single point with band energies, 3 runs (12 atoms, 64 k-points): from 9 s (bands at 19 k-points) to 16 s (bands at 110 k-points) on 16 vCPUs, summing to 38 s.", "BoltzTraP2, band interpolation and Boltzmann transport (12 atoms, 11 bands, 135 irreducible k-points): 8 s on 4 vCPUs (AMD EPYC).", "BoltzTraP2, band interpolation and search for valleys (12 atoms, 11 bands, 135 irreducible k-points): 4 s on 4 vCPUs (AMD EPYC).", "Together these used 11 vCPU-minutes."]}}